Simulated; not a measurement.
{"formula": "Sr2Ag3Au", "space_group": "Cm", "property": "electric field gradients and quadrupole couplings", "method": {"name": "r²SCAN", "program": "dft", "known_error": "These runs use's own PAW data, which differ from the ground state's."}, "notes": ["The gradients are for atoms at rest. Vzz is the tensor's principal value of largest size. A coupling is the size of eQVzz/h, for the isotope's tabulated quadrupole moment Q (Stone, IAEA, INDC(NDS)-0833, 2021). A site's number counts its element's sites in the structure's order.", "Spin–orbit coupling is left out, which can move the gradients at and beside Au. In our tests it moved some heavy elements' by next to nothing, and Bi's in Bi₂Se₃ by over half."], "caution": "Some of these results are doubtful; see the notes after them.", "values": {"sites": {"Sr1": {"Vzz_1e21_V_per_m2": 0.95, "asymmetry": 0.28, "isotope": "87Sr", "quadrupole_coupling_size_MHz": 7.02, "highest_NQR_line_MHz": 1.16}, "Sr2": {"Vzz_1e21_V_per_m2": -0.89, "asymmetry": 0.47, "isotope": "87Sr", "quadrupole_coupling_size_MHz": 6.57, "highest_NQR_line_MHz": 1.07}, "Ag1": {"Vzz_1e21_V_per_m2": 6.17, "asymmetry": 0.45}, "Ag2": {"Vzz_1e21_V_per_m2": 6.12, "asymmetry": 0.12}, "Ag3": {"Vzz_1e21_V_per_m2": 5.35, "asymmetry": 0.31}, "Au": {"Vzz_1e21_V_per_m2": 16.2, "asymmetry": 0.28, "Vzz_axis": "at 82° to its shortest bond (to Ag)", "isotope": "197Au", "quadrupole_coupling_size_MHz": 214, "highest_NQR_line_MHz": 109}}}, "structure": {"cell": {"a": 11.188, "b": 4.787, "c": 7.644, "beta": 132.35}, "sites": [["Sr", "2a", 0, 0, 0], ["Sr", "2a", 0.0864, 0, 0.5898], ["Ag", "2a", 0.3768, 0, 0.5755], ["Ag", "2a", 0.3813, 0, 0.1884], ["Ag", "2a", 0.7052, 0, 0.3989], ["Au", "2a", 0.7047, 0, 0.9979]], "relaxed_in": "r²SCAN", "starting_structure": "a calculated one from the Alexandria database"}, "ground_state": {"method": "r²SCAN", "program": "dft", "energy_above_hull_meV_per_atom": 1, "magnetic_order": "none"}, "notes_on_the_results": {"notes": ["By Löwdin's projections in the DFT code, Au's d orbitals hold 9.75 electrons, and dxy + dx²−y² − (dxz + dyz)/2 − dz² is 0.00, with z along the axis of Vzz. These counts move charge from anions to cations, so they compare only between sites with like neighbours, and to about 0.03 electron. A positive imbalance makes Vzz more positive, but uneven p orbitals, which aren't counted, often outweigh it.", "The gradient at Au is less sure than the known error says. Those of linear gold(I) were 11 to 38% too small, and those of square-planar gold(III) up to 1.9 mm/s off, most of all where the measured one is near zero.", "At Sr1, Sr2, Ag1, Ag2 and Ag3, a coarser mesh of k-points may change the gradient by up to a quarter, or by 0.04 × 10²¹ V/m² where it is small."]}, "run_times": {"this_property": ["r²SCAN single point with electric field gradients (6 atoms, 2,808 k-points): 38 s on 16 vCPUs (Intel Xeon).", "r²SCAN single point with electric field gradients on a coarser k-mesh as a check (6 atoms, 1,296 k-points): 1.7 min on 4 vCPUs (Intel Xeon).", "r²SCAN single point (6 atoms, 576 k-points): 54 s on 4 vCPUs (AMD EPYC).", "Together these used 20 vCPU-minutes."]}}